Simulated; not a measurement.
{"formula": "DyP", "space_group": "Fm-3m", "property": "surface energy and work function", "of": {"face": "(1 1 0)", "termination": "half a plane of DyP, with DyP at 2.00 Å beneath it as cut"}, "method": {"name": "r²SCAN on a slab", "program": "our DFT code", "known_error": "In our r²SCAN tests, work functions were 0.2 eV too low on average and up to 0.7 (37 faces of 16 crystals), and five elements' mean surface energies within 21% of measurement; compounds' are untested."}, "notes": ["The surface stress is rough: in our test on one face of a metal, it went from 0.8 to 1.9 N/m with the mesh and the thickness.", "The cut leaves half of one plane on each side, and a face that ends in a whole plane can have very different values.", "The cut breaks 17.6 Dy–P (2.83 Å) bonds per nm², for the two new faces together.", "The slab is bare and stoichiometric. A learned potential (PET-OMat) chose its cut and starting positions, from which r²SCAN relaxed it. A reconstruction may have been missed, and no other thickness was tried.", "The remaining notes are on the crystal's structure and ground state.", "Dy is calculated as trivalent, with its 4f electrons held in the core, so their moment and levels are left out. Its PAW file is pslibrary's, regenerated with an added f projector that was set by agreement with VASP."], "structure": {"cell": {"a": 5.665}, "sites": [["Dy", "4a", 0, 0, 0], ["P", "4b", 0.5, 0.5, 0.5]], "relaxed_in": "r²SCAN", "starting_structure": "a calculated one from the Materials Project", "slab": {"atoms": 32, "thickness_A": 16.0, "surface_cell": {"a": 5.66, "b": 8.01, "gamma": 90.0}}}, "values": {"surface_energy_J_per_m2": 1.3, "work_function_eV": 4.09, "tensile_surface_stress_averaged_over_directions_N_per_m": 0.6, "outer_atoms_move_out_from_slab_middle_A": {"Dy": -0.24, "P": -0.05}}, "ground_state": {"method": "r²SCAN", "program": "our DFT code", "energy_above_hull_meV_per_atom": 0, "magnetic_order_without_4f_moments": "none"}, "notes_on_the_results": {"notes": ["Another cut of this face gives 1.64 J/m²."]}, "run_times": {"this_property": ["The learned potential PET-OMat, first guess at the structure, which DFT may not use (2 atoms): 10 s on 4 vCPUs (AMD EPYC).", "The learned potential PET-OMat, screening and relaxations of candidate slabs, 3 runs (at most 112 atoms): from 15 s to 38 s (both of those: 1 face) on 16 vCPUs, summing to 80 s.", "Our DFT code, r²SCAN relaxation in a fixed cell (12 atoms, 81 k-points, cell with vacuum, 4 steps): 23 s on 4 vCPUs (Intel Xeon 6975P-C).", "Our DFT code, r²SCAN relaxation in a fixed cell, 3 runs (cell with vacuum): from 13 s (16 atoms, 63 k-points, 4 steps) to 36 s (32 atoms, 35 k-points, 5 steps) on 16 vCPUs (AMD EPYC), summing to 70 s.", "Our DFT code, r²SCAN single point, 5 runs: from 19 s (12 atoms, 196 k-points, cell with vacuum) to 57 s (4 atoms, 2,310 k-points) on 4 vCPUs, summing to 3.6 min.", "Our DFT code, r²SCAN single point, 3 runs (cell with vacuum): from 18 s (16 atoms, 140 k-points) to 43 s (32 atoms, 70 k-points) on 16 vCPUs (AMD EPYC), summing to 87 s.", "Together these used 80 vCPU-minutes.", "These runs were for 4 cuts of its faces together."]}}